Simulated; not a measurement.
{"formula": "Y3NiPt2Sn3", "space_group": "P-62m", "property": "optical response and colour of a metal", "method": {"name": "r²SCAN", "program": "dft", "known_error": "In our tests on 21 metals, its reflectance near 633 nm missed the measured one by 4 percentage points in the median, but by 19 to 28 in copper, TiN and AuAl₂, and in an earlier test by 38 in VN."}, "notes": ["The spectrum is that of independent particles, without local fields or spin–orbit coupling. The free electrons' damping isn't calculated, but taken as 0.1 eV. The transitions between bands are smeared by 0.1 eV, and their lifetimes, which would smooth peaks and dips, are left out.", "A reflectance is a flat surface's at normal incidence, and the colour is that of its mirror reflection in daylight. They and ε are means over polarisations. The film is free-standing and has that mean ε, and the sunlight is AM1.5G. The sphere is far smaller than the wavelength, and a value for a range is a mean over photon energy. The dip is the lowest clear local minimum from 390 to 750 nm, and its place is only rough.", "The lowest plasmon is taken as the first energy at which ε₁ rises through zero with an ε₂ under 2, or under 5 if that zero is sharp. The strongest peak of energy loss can lie far higher. Over 8 eV ε₁ often grazes zero, so the plasmon can be many eV wide, and another zero could have counted. Its energy hasn't been tested against measurement."], "values": {"unscreened_plasma_energy_of_free_electrons_eV": 3.02, "least_unscreened_plasma_energy_over_polarisations_eV": 2.44, "polarisation_of_plasmon_and_onset": "along c", "lowest_plasmon_eV": 14.74, "interband_onset_eV": null, "reflectance_percent": {"450 nm": 44, "550 nm": 47, "633 nm": 55, "650 nm": 56}, "permittivity_at_633_nm": {"ε1": 0.36, "ε2": 22}, "dip_in_reflectance": {"wavelength_nm": 480, "reflectance_percent": 42}, "interband_ε2": {"0.5 eV": 16, "0.75 eV": 19, "1 eV": 34, "1.25 eV": 31, "1.5 eV": 27, "2 eV": 21, "3 eV": 18, "5 eV": 9.4}, "colour_CIELAB": {"L*": 75, "a*": 6, "b*": 4, "C*": 7}, "sunlight_absorbed_by_an_opaque_piece_percent": 46, "daylight_through_a_10_nm_film_percent": 27, "width_of_hyperbolic_range_eV": 0.0, "absorption_of_a_small_sphere_in_water_um2_per_um3": {"400 to 700 nm": 13, "700 to 1350 nm": 3.9}, "mean_interband_ε2_from_800_to_2500_nm": 26}, "structure": {"cell": {"a": 7.459, "c": 3.916}, "sites": [["Y", "3f", 0.4054, 0, 0], ["Ni", "1a", 0, 0, 0], ["Pt", "2d", "1/3", "2/3", 0.5], ["Sn", "3g", 0.7525, 0, 0.5]], "relaxed_in": "r²SCAN", "starting_structure": "a guess, made by putting other elements into another crystal's structure, and relaxing or resizing it with learned potentials"}, "ground_state": {"method": "r²SCAN", "program": "dft", "energy_above_hull_meV_per_atom": 0, "magnetic_order": "none"}, "notes_on_the_results": {"notes": ["The free electrons' plasma energy is 3.02 eV (2.4 across c and 3.9 along c). The plasmon is given for light polarised along c, where the crystal conducts best. That polarisation's ε₁ first rises through zero at 0.59 eV, but with an ε₂ of 12 that is too damped to count as a plasmon. The lowest zero that is sharp, or has little loss, is the plasmon at 14.74 eV.", "Up to 8 eV, the mean ε₂ of the transitions between bands has local peaks of 34 at 1.1 eV and 19 at 3.1 eV. For light polarised along c, the ε₂ of the transitions between bands is already over 1 at 0.3 eV, the lowest energy that is looked at, so no onset is given. A clear window, in which it stays under 1 just above the plasmon, is looked for only where the plasmon lies under 5 eV.", "At 633 nm, by axis, ε is 1.5 + 27i across c and −1.9 + 12i along c. Depending on the polarisation, it reflects 58% across c and 49% along c, a contrast of 9 points.", "The absorption of a small sphere of it in water has no strong, clear peak between 0.5 and 5 eV, but rises to 54 μm² per μm³ by 5 eV. The sphere's plasmon needs ε₁ near −3.5 and a small ε₂.", "From 1.04 eV to 2.16 eV, ε₁ is negative for one polarisation and positive for another, and that is the widest of several such stretches. But to count as hyperbolic it has to be larger in size than ε₂ in both, and no such range is 0.05 eV wide. Within that stretch it comes nearest at 1.52 eV, where ε is 18 + 31i across c and −9.8 + 20i along c."]}, "run_times": {"this_property": ["r²SCAN single point with independent-particle optics (9 atoms, 396 k-points, 151 bands, k·p interpolation between the k-points): 1.9 min on 4 vCPUs (AMD EPYC)."]}}